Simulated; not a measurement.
{"formula": "KSeBr3", "space_group": "P2_1/m", "property": "Bader charges", "method": {"name": "r²SCAN+rVV10, with Bader's analysis of the density", "program": "our DFT code", "known_error": "In our tests on over 100 crystals, our DFT code's and VASP's mean charges of an element differed by 0.01 e in the median, and by about 0.3 e at most, in perchlorates, where our DFT code's match a calculation with all the electrons."}, "notes": ["Sites are numbered by element in the order of the structure's list, and are given only where an element's atoms differ by 0.05 e or more.", "A Bader charge is not an oxidation state: in a salt it's usually smaller, and in an alloy it also counts how the atoms share the space.", "Our own script averages the atoms' charges, and gives any maximum of the density on a bond between two like atoms of a non-metal or metalloid to those atoms.", "The remaining notes are on the crystal's structure and ground state.", "The gap of a halide in r²SCAN+rVV10 is typically 25 to 35% too narrow, by our tests."], "caution": "The crystal's structure or ground state is in some doubt; see the notes after the results.", "values": {"mean_charges_e": {"K": 0.85, "Se": 0.35, "Br": -0.4}, "charges_of_unlike_sites_e": {"Br1": -0.23, "Br2": -0.49}, "mean_basin_volumes_Å3": {"K": 21.6, "Se": 26.3, "Br": 36.4}}, "structure": {"cell": {"a": 5.046, "b": 8.397, "c": 7.52, "beta": 96.14}, "sites": [["K", "2e", 0.2258, 0.25, 0.6572], ["Se", "2a", 0, 0, 0], ["Br", "2e", 0.7363, 0.25, 0.0886], ["Br", "4f", 0.2709, 0.4999, 0.314]], "relaxed_in": "r²SCAN+rVV10", "starting_structure": "a calculated one from the Alexandria database"}, "ground_state": {"method": "r²SCAN+rVV10", "program": "our DFT code", "energy_above_hull_meV_per_atom": 70, "magnetic_order": "none"}, "notes_on_the_results": {"notes": ["The remaining notes are on the crystal's structure and ground state.", "Learned potentials relaxed some other structures of this formula and put them higher, and DFT didn't calculate them, so one may still be lower."]}, "run_times": {"this_property": ["Our DFT code, r²SCAN+rVV10 single point with Bader charges (10 atoms, 144 k-points): 14 s on 16 vCPUs (Intel Xeon)."]}}